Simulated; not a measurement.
{"film": "amorphous In–Ga oxide (In:Ga = 3:1)", "defect": "one added H", "method": "Plane-wave PAW DFT in VASP 6.6.1, with the potentials In_d, Ga_d_GW, Zn, O and H, at 450 eV, in a periodic amorphous cell of about 72 metal atoms, made self-consistent at the one k-point (¼, ¼, ¼). Each run begins with a rough one in PBEsol, which in a charged cell gives a BRMIX warning, as it starts from neutral atoms. Every run is a single point at a structure that r²SCAN relaxed in our DFT code, in a cell that a learned potential had quenched. A defect's structure is a minimum from a search about one site. It needn't be the lowest there, nor its charge the stable one. The cell has one defect for about 100 O, and a uniform background cancels any charge. Its O are matched to the perfect film's by the least movement, which also names any vacant site, and a distance from the defect is from the nearest of that site and its H. r²SCAN and LAK are meta-GGAs, and HSE06 is a screened hybrid. A shift is a core electron's binding energy, as XPS sees it, less its element's mean in the perfect cell. An initial-state shift has no hole, and is that of the depth of r²SCAN's 1s level, for the metals too. A shift with the hole comes from the cost in total energy of taking an electron from one atom's O 1s, In 3d, Ga 2p or Zn 2p shell and out of the cell, while the valence electrons relax, without spin, and the atoms and the other core electrons are held. That cost less the 1s level's depth is set against its mean over eight O, or two atoms of that metal, drawn at random from the perfect cell, and the difference is added to the initial-state shift. A defect's cell is aligned with the perfect one on the levels of the half of the atoms that lie furthest from the defect. The atoms described are any hydroxyl's O, the nearest metal to any H on metal and, where electrons are trapped, the nearby metal or pair of metals whose spheres gain most s electrons in r²SCAN. Beside an H, those must also match the metals that hold the electrons in our DFT code. If that leaves no O or no metal, the most changed one is added, which is that within 4 Å whose 1s level the defect moves most, up or down. In, Ga and Zn count as bonded to O within 2.65, 2.35 and 2.5 Å, and to H within 2.45, 2.2 and 2.25, and H to O within 1.3.", "film's_making": "The film is modelled by 8 cubic, periodic and stoichiometric cells of 180 atoms, with no surface and no hydrogen of their own. A learned potential cooled each from a melt, at 10 K/ps from 1,900 to 700 K, at no pressure. r²SCAN relaxed the cells to zero pressure, though a cube keeps a shear stress of about 1 GPa, and aged them: it put a vacancy (neutral, and +2) or a proton at each O, or a hydride beside each metal atom, relaxed, undid that and relaxed again, and kept any form that was over 0.04 eV lower with no O–O or metal–metal bond. A wider search can still find lower ones. A sputtered or ALD film isn't made so, and its structure may differ.", "known_errors": "An initial-state shift can have the wrong sign beside a defect: in our first 450 or so defects, r²SCAN's hole added 0.4 to 1.0 eV at a hydroxyl, and took 0.3 to 1.0 eV from a metal with trapped electrons, 0.2 ± 0.1 from a hydride's metal and 0.1 ± 0.2 from an O beside a vacancy. Beside a charged defect that was alone, with no free carriers, the shifts would be roughly 0.2 eV higher for each positive charge and lower for each negative one, which can be 100% of them, and that isn't added. The few drawn atoms leave the zero of the shifts with a hole unsure by about 0.04 eV, or 8% of a shift of 0.5 eV. In five defects' cells, a cutoff of 600 eV or four k-points moved r²SCAN's shifts by at most 0.01 eV, or 2% of their mean size. Between gases, such shifts were within about 5% of those of PySCF with all electrons, though each metal had only two or three gases. No larger cell was tried, and no second code has repeated a film.", "lab_check": "Against hydroxyls' measured O 1s shifts in eight crystalline hydroxides and oxyhydroxides, r²SCAN's were 14% (0.16 eV) off on average, mostly too small, which passes our bar of 25%. LAK's and HSE06's were 12% off. In amorphous InGaZnO₄, ZnGa₂O₄ and ZnAl₂O₄, seven separations of O 1s from a metal's line, less the same in that metal's own oxide, were 92% (0.23 eV) off in r²SCAN, which misses that bar, though the sources themselves scatter by 0.1 to 0.3 eV. The shifts of metal–metal bonds in GaSe and InSe had the right sign and were 33% too small, but are too few for a test. No shift at a vacancy or a hydride was checked.", "series": "XPS shifts: added H atoms in amorphous In–Ga oxide (In:Ga = 3:1)", "cell": {"name": "cell 7, site 99", "atoms_with_no_defect": "In54 Ga18 O108", "side_Å": 13.26, "film's_density_g/cm³": 6.51}, "charge": "+1", "hydrogen_is": "a hydroxyl", "atoms_within_4_Å_of_the_defect_or_described_below,_by_their_numbers_in_this_cell,_xyz_in_Å": "H 180: 0.00 0.00 0.00; O 99: 0.25 -0.49 -0.80; O 100: 2.00 -0.76 1.43; O 136: -1.00 2.35 0.31; In 42: 2.31 -1.23 -0.58; In 36: -1.37 -1.74 -1.57; In 12: 0.69 1.03 -2.51; O 155: -0.93 -1.73 2.04; Ga 63: 0.85 -2.02 2.20; O 176: -1.32 0.04 -2.88; O 82: 2.68 0.40 -1.79; O 80: -3.00 -1.38 -0.32; O 102: 0.81 1.35 3.01; O 167: 1.32 2.79 -1.43; In 53: -1.03 2.26 2.43; O 151: -0.94 -3.48 -0.38; Ga 60: 0.36 3.71 -0.12; O 72: -2.73 0.86 2.54; In 43: 2.99 0.84 2.36", "atoms": [{"line": "O 1s of atom 99", "is": "a hydroxyl's O", "neighbours_(and_how_many_O_each_metal_has)": "In at 2.18 Å (6 O), In at 2.20 Å (5 O), In at 2.33 Å (6 O); H at 0.971 Å", "from_the_defect_Å": 0.97, "in_the_perfect_film": "In at 2.05 Å (5 O), In at 2.06 Å (5 O), In at 2.10 Å (6 O)", "moved_from_there_Å": 0.29, "initial-state_shift_in_r²SCAN_eV": 1.32, "of_which_the_change_from_the_perfect_film_eV": 1.7, "shift_with_the_hole_eV": {"r²SCAN": 2.06, "LAK": 2.18, "HSE06": 2.1}}, {"line": "In 3d of atom 12", "is": "the most changed metal within 4 Å", "neighbours": "O at 2.16, 2.17, 2.20, 2.27, 2.33 and 2.33 Å; nearest metal In at 3.31 Å", "from_the_defect_Å": 2.8, "in_the_perfect_film": "O at 2.10, 2.18, 2.19, 2.29, 2.36 and 2.36 Å; nearest metal In at 3.25 Å", "moved_from_there_Å": 0.06, "initial-state_shift_in_r²SCAN_eV": 0.73, "of_which_the_change_from_the_perfect_film_eV": 0.39, "shift_with_the_hole_eV": {"r²SCAN": 0.61, "LAK": 0.66, "HSE06": 0.62}}], "other_atoms_within_4_Å": {"columns": "the atom (and its neighbours), its distance from the defect in Å, its initial-state shift in r²SCAN, and the change in that from the perfect film, in eV", "rows": ["O 100 (In2Ga) 2.57 0.07 0.20", "O 136 (In2Ga) 2.57 0.00 0.13", "In 42 (5 O) 2.68 0.13 0.33", "In 36 (6 O, was 5 O) 2.72 0.12 0.26", "O 155 (In2Ga) 2.83 -0.07 0.09", "Ga 63 (4 O) 3.10 -0.22 0.08", "O 176 (In4) 3.17 0.56 0.33", "O 82 (In3, was In4) 3.25 -0.10 0.24", "O 80 (In3Ga) 3.32 0.21 -0.01", "O 102 (In2Ga) 3.39 -0.05 0.02", "O 167 (In3Ga) 3.40 0.11 0.06", "In 53 (5 O) 3.48 0.19 0.01", "O 151 (In2Ga) 3.62 0.08 0.04", "Ga 60 (5 O) 3.72 0.01 0.03", "O 72 (In4) 3.83 0.13 -0.01", "In 43 (6 O) 3.90 -0.03 0.05"]}, "initial-state_shifts_in_r²SCAN_of_the_cell's_107_O_other_than_a_hydroxyl's": {"mean_change_from_the_perfect_film_of_the_10_within_4_Å_eV": 0.11, "greatest_eV": {"here": 0.99, "at_the_same_sites_in_the_perfect_film": 0.93}, "number_over_+0.8_eV": {"here": 2, "at_the_same_sites_in_the_perfect_film": 2}}, "rough_addition_to_the_shifts_beside_the_defect_if_it_were_alone,_with_no_background_or_free_carriers,_as_a_point_charge_in_the_film's_calculated_static_permittivity_eV": 0.17, "mean_seconds_for_one_hole_on_16_vCPUs,_with_the_last_two_starting_from_r²SCAN's_orbitals": {"the start in PBEsol": 308, "r²SCAN": 465, "LAK": 677, "HSE06": 2663}, "run_times": ["r²SCAN ground state, with core levels and field gradients, in VASP, 2 runs (180 to 181 atoms): 654 to 939 s each on 16 vCPUs (AMD EPYC, Intel Xeon).", "single points with a core hole in r²SCAN, then LAK, then HSE06, in VASP, 2 runs (181 atoms): 3,628 to 4,602 s each on 16 vCPUs (AMD EPYC, Intel Xeon).", "LAK ground state, with core levels and field gradients, in VASP (181 atoms): 997 s on 16 vCPUs (AMD EPYC).", "HSE06 ground state, with core levels and field gradients, in VASP (181 atoms): 2,554 s on 16 vCPUs (AMD EPYC)."]}